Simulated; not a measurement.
{"formula": "BaSr2AlO4F", "space_group": "I4/mcm", "property": "point defect", "of": {"defect": "O vacancy"}, "method": {"name": "r²SCAN supercell at one k-point, searched from several starting structures in PBEsol, corrected for its size, and set against HSE06's band edges", "program": "VASP 6.6.1, with our DFT code for the band edges and the permittivity, and pydefect 0.10.1 for the correction", "known_error": "Seven anion vacancies' levels were 0.6 eV from measured ones on average; formation energies were 0.5 eV off for Schottky and Frenkel pairs, nearly all in halides, and a like calculation of neutral oxygen vacancies was 0.8 eV off."}, "notes": ["Charges from +2 to −4 were calculated, in a supercell of 72 atoms whose images lie 9.8 Å apart. There, at one mean-value k-point, away from Γ, VASP relaxed 14 defect structures with PBEsol, and then, with r²SCAN, the best at each charge that the defect held. A relaxation stops, often at its first step in the second functional, once it is predicted to gain under 4 meV more in the first or 8 meV in the second, and that gain is counted. One that runs out of steps may have up to 50 meV left. The size correction (after Kumagai and Oba) uses a static permittivity of 12.2 to 13.9 by axis.", "The remaining notes are on the crystal's structure and ground state.", "The gap in r²SCAN is typically 20 to 30% too narrow, by our tests."], "caution": "Some of these results are doubtful; see the notes after them.", "structure": {"cell": {"a": 6.901, "c": 11.206}, "sites": [["Ba", "4a", 0, 0, 0.25], ["Sr", "8h", 0.1688, 0.6688, 0], ["Al", "4b", 0, 0.5, 0.25], ["O", "16l", 0.1385, 0.6385, 0.3535], ["F", "4c", 0, 0, 0]], "relaxed_in": "r²SCAN", "starting_structure": "a calculated one from the Materials Cloud three-dimensional crystals database, as copied in the data set Massive Atomic Diversity"}, "values": {"host_band_gap_eV": 6.12, "stable_charges": [2, 1, 0, -1], "transition_levels": [{"charges": "+2/+1", "above_valence_band_eV": 2.39, "below_conduction_band_eV": 3.72}, {"charges": "+1/0", "above_valence_band_eV": 3.35, "below_conduction_band_eV": 2.77}, {"charges": "0/-1", "above_valence_band_eV": 5.93, "below_conduction_band_eV": 0.19}], "formation_energy_with_fermi_level_at_valence_band_top_eV": {"+2": -4.85, "+1": -2.46, "0": 0.89, "-1": 6.81, "-2": 13.07, "-3": 19.41}, "formation_energy_with_fermi_level_in_mid_gap_eV": 0.6, "growth_for_these_energies": {"favours_the_defect": "most", "chemical_potentials_from_elements_at_0_K_eV": {"O": -5.79}, "in_equilibrium_with": ["elemental Ba", "solid Ba₄Al₅ from the Materials Project", "solid SrF₂ from the Materials Project", "solid SrO from the Materials Project"]}, "opposite_growth": {"chemical_potentials_from_elements_at_0_K_eV": {"O": -1.1}, "in_equilibrium_with": ["O₂ gas at 1000 K and 1 bar"], "adds_to_formation_energy_eV": 4.69}, "unpaired_electrons": {"+2": 0, "+1": 1, "0": 0, "-1": 1}, "capture_of_a_carrier": {"charge_before": 0, "captures": "hole", "zero_phonon_line_eV": 3.35, "relaxation_energy_eV": 1.01, "mean_phonon_energy_meV": 57, "huang_rhys_factor": 17.7, "classical_barrier_to_nonradiative_capture_eV": 1.35, "emission_peak_if_radiative_eV": 2.34, "emission_width_at_300_K_eV": 0.63}}, "ground_state": {"method": "r²SCAN", "program": "our DFT code", "energy_above_hull_meV_per_atom": 0, "magnetic_order": "none"}, "notes_on_the_results": {"notes": ["Aligned by the mean electrostatic potential, HSE06's valence-band top lies 0.78 eV below r²SCAN's, and its conduction-band bottom 0.18 eV above r²SCAN's, whose gap is 5.16 eV with the supercell's settings. Unless it is said below, a deep level stays put while those edges move, so its depth changes by that edge's shift.", "At a charge of +2, its nearest Al (at first 1.78 Å away) moves about 0.4 Å outwards. At a charge of +1, with one unpaired electron and 57% of the atoms' spin on one Al and three O, its nearest Al (at first 1.78 Å away) moves about 0.1 Å outwards. At a charge of 0, its nearest Al (at first 1.78 Å away) moves about 0.1 Å inwards. At a charge of −1, with one unpaired electron and 50% of the atoms' spin on two Sr and two Ba, its nearest Al (at first 1.78 Å away) moves by under 0.05 Å on average.", "At a charge of 0 the defect can capture a hole from the valence-band top, which frees 3.35 eV. The atoms then move, by 2.1 amu^½ Å in mass-weighted distance, and give 1.01 eV to phonons, so the emission peaks at 2.34 eV. Of that relaxation, 0.41 eV is the correction for the cell's size, mostly for the ions' polarisation beyond it. The motion and its forces are only those within the cell. By the forces that set off that motion, the phonons' mean energy is 57 meV, and so the Huang–Rhys factor is 18. That makes the band 0.56 eV wide at half its height in the cold, and 0.63 eV at 300 K. The two states' parabolas cross 1.4 eV up, which is the classical barrier to capture without light. Any error in HSE06's gap passes into these energies. Stiff modes rule the phonons' mean energy, so the Huang–Rhys factor is a lower bound. The hole is taken from its band's edge, though by this method it first traps itself in this crystal, by 0.69 eV, which would lower the zero-phonon line by as much. In our tests in GaN, this method's emission peaks were 0.15 to 0.9 eV too low.", "These numbers aren't settled, and are only for information. With the Fermi level at the valence-band top, the formation energy came out at 26.27 eV at a charge of −4.", "F₂ and O₂ are taken as no richer than at 1000 K and 1 bar, and all else is at 0 K. With the Fermi level less than 2.46 eV above the valence-band top its energy is below zero, so it would form until it had pushed the Fermi level back.", "By this method, the last electron at a charge of −1 is bound hardly more deeply, if at all, than one that traps itself in the perfect crystal, which gains perhaps 0.17 eV with its self-interaction avoided. So it may belong or pass to the host, and that charge may not be stable. HSE06 often makes so wide a gap too narrow, by a few tenths of an eV or, in the widest, by over 2 eV, so levels may lie further from one edge or both than is given, and one just inside the true gap may be missed. The edges' error also passes into the formation energies of charged states, and of those with a shallow or localised carrier."]}, "run_times": {"this_property": ["Our DFT code, r²SCAN single point (18 atoms, 32 k-points): 8 s on 4 vCPUs (AMD EPYC).", "Our DFT code, HSE06 single point with band energies (18 atoms, 3×3×3 k-mesh, bands at 2 k-points): 40 s on 16 vCPUs (AMD EPYC).", "Our DFT code, r²SCAN single point with band energies (18 atoms, 75 k-points, bands at 4 k-points): 9 s on 4 vCPUs (AMD EPYC).", "Our DFT code, r²SCAN DFPT Γ-point phonons, permittivity and Born charges with their ground state (18 atoms, 32 k-points, further k-points of its own for the field's response): 32 s on 16 vCPUs (AMD EPYC).", "pydefect, finite-size charge corrections, 21 runs: 2 to 4 s each on 4 vCPUs, summing to 48 s.", "Its runs, timed or not, include those on the perfect crystal, and any on an element, but not those behind its hull of competing phases."]}}